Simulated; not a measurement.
{"formula": "NaMnSb", "space_group": "P4/nmm", "property": "orbital make-up of the electronic states", "method": {"name": "r²SCAN, with Löwdin's projections of the states", "program": "our DFT code", "known_error": "In our tests on 61 crystals, our DFT code and VASP agreed within 0.05 eV on a centre and 1 point on a share nine times in ten, but another choice of orbitals often changes a share by 10 to 60% of itself, and typically moves a centre by 0.1 eV, or by 0.3 for an early metal's d and 0.7 for a metal's p."}, "notes": ["Our DFT code projects the states on free atoms' orbitals, made orthogonal by Löwdin's method, and our own script averages over energy, so counts and shares are approximate.", "A shell's centre is the mean energy of the middle 80% of its filled states, over all its element's atoms, and its marks are the means around their 10% and 90% points. Its count includes its share of the bonds, so a formally empty shell has one too.", "Energies are from the valence-band top, and states are counted down to −12 eV, or −17 for Sb 5s and Sb 5p. A shell may have gaps between its marks, so its centre is a mean and needn't be a level. Weight in a distant band can pull a mark far out, and the centre too.", "The shares of the highest filled and the lowest empty state are means over any states that are degenerate with them. Those within 0.3 eV can differ, since a flatter band nearby can outweigh that state.", "The rest of the states lies in shells that aren't named, such as most elements' outer s, or in no orbital, as between the atoms. Most metals' empty p shells aren't projected on, so their neighbours' counts and shares take in part of that weight.", "These states are calculated without spin–orbit coupling, which would split Sb 5p.", "The remaining notes are on the crystal's structure and ground state.", "r²SCAN can choose the wrong magnetic order, or give one to a crystal that really has none."], "caution": "The crystal's structure or ground state is in some doubt; see the notes after the results.", "structure": {"origin_choice": 2, "cell": {"a": 4.45, "c": 7.487}, "sites": [["Na", "2c", 0.25, 0.25, 0.348], ["Mn", "2a", 0.75, 0.25, 0], ["Sb", "2c", 0.25, 0.25, 0.7798]], "relaxed_in": "r²SCAN", "starting_structure": "a calculated one from the Materials Project"}, "values": {"filled_shells": {"Mn 3d": {"electrons_per_atom": 5.5, "centre_eV": -3.18, "lower_mark_eV": -4.0, "upper_mark_eV": -1.2}, "Sb 5s": {"electrons_per_atom": 1.7, "centre_eV": -9.16, "lower_mark_eV": -9.8, "upper_mark_eV": -6.0}, "Sb 5p": {"electrons_per_atom": 4.5, "centre_eV": -2.18, "lower_mark_eV": -4.1, "upper_mark_eV": -0.7}}, "shares_within_0.3_eV_of_the_valence_band_top_percent": {"Sb 5p": 58, "Mn 3d": 37, "the rest": 5}, "shares_within_0.3_eV_of_the_conduction_band_bottom_percent": {"Mn 3d": 66, "Sb 5p": 4, "the rest": 30}, "shares_of_the_highest_filled_state_percent": {"Sb 5p": 57, "Mn 3d": 39, "the rest": 3}, "shares_of_the_lowest_empty_state_percent": {"Mn 3d": 62, "Sb 5p": 1, "the rest": 37}}, "ground_state": {"method": "r²SCAN", "program": "our DFT code", "energy_above_hull_meV_per_atom": 0, "magnetic_order": "antiferromagnetic"}, "notes_on_the_results": {"notes": ["The remaining notes are on the crystal's structure and ground state.", "Without a U, the gap in r²SCAN of a compound with moments on an open d shell can be several times too narrow."]}, "run_times": {"this_property": ["Our DFT code, r²SCAN single point with density of states (6 atoms, 196 k-points, 1,352-point k-mesh for the density of states, spin-polarised): 28 s on 16 vCPUs (AMD EPYC)."]}}